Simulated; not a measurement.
{"formula": "Rb4PuO5", "space_group": "I4", "property": "magnetic ground state among collinear orders", "method": {"name": "r²SCAN+U (U = 1 eV on Pu)", "program": "dft", "known_error": "Our tests don't give its error for the magnetic order of a compound of Np or Pu, and it can choose the wrong order, or give one to a crystal that really has none."}, "notes": ["The moments are spins alone, and a site's is that within a sphere whose radius is about 0.4 of its atom's shortest bond.", "A label such as O1 counts that element's sites, in the structure's order.", "The values with spin–orbit coupling rest on a further run, with no atom moved and the spins started along c. All the others leave it out. A small change in an actinide's spin doesn't show that the coupling matters little.", "The moments on plutonium are the spins alone, without the orbital moment, which opposes the spin and is usually as large or larger. The real moments on plutonium, and their order, may be quite different, or they may vanish."], "caution": "Some of these results are doubtful; see the notes after them.", "structure": {"cell": {"a": 8.508, "c": 5.771}, "sites": [["Rb", "8c", 0.0906, 0.2983, 0], ["Pu", "2a", 0, 0, 0.4772], ["O", "2a", 0, 0, 0.1182], ["O", "8c", 0.075, 0.2223, 0.5037]], "relaxed_in": "r²SCAN+U (U = 1 eV on Pu)", "starting_structure": "a calculated one from the Alexandria database"}, "values": {"magnetic_order": "antiferromagnetic", "kind_of_order_is_decided_in_this_method": true, "net_moment_μB_per_formula_unit": 0.0, "site_moments_μB": {"Pu": [1.98, -1.98], "O1": [0.04, -0.04], "O2": [0.11, -0.11]}, "with_spin_orbit": {"sizes_of_spin_moments_μB": {"Pu": 1.74}}, "without_it_on_the_same_k_points": {"sizes_of_spin_moments_μB": {"Pu": 1.98}}, "list_of_orders": [{"order": "the ground state's order (spins opposed in all of the Pu–Pu pairs at 5.77 Å and half at 6.67 Å)", "energy_meV_per_magnetic_atom": -2.8}, {"order": "parallel spins", "energy_meV_per_magnetic_atom": 0}, {"order": "spins opposed in none of the Pu–Pu pairs at 5.77 Å and half at 6.67 Å", "energy_meV_per_magnetic_atom": 0.1}, {"order": "spins opposed in none of the Pu–Pu pairs at 5.77 Å and all at 6.67 Å", "energy_meV_per_magnetic_atom": 0.1}]}, "ground_state": {"method": "r²SCAN+U", "program": "dft", "energy_above_hull_meV_per_atom": 23}, "notes_on_the_results": {"notes": ["By their coarse meshes of k-points, the list's energies can be several meV off.", "Another structure of this formula, one built by analogy with a form of Tl₄PuO₅, in space group I4/m, lies 16 meV per atom below the crystal.", "Spins are opposed in all of the Pu–Pu pairs at 5.77 Å and in half at 6.67 Å. The spins form alternating (101) layers, 4.8 Å apart.", "This is the lowest state found from five collinear starts. The list's distances and energies, per Pu, are from rougher runs with fewer k-points, on the structure relaxed from parallel spins. With the full k-points, and relaxed only where that promised a gain, this state lies 2.7 meV per Pu below parallel spins. Relaxing this order promised next to no gain, so its structure is the one to which the parallel start relaxed. The list leaves out the state without moments, which lies at +799.", "The electrons with a U may settle in several states, and this is the lowest that a search found in this cell."]}}